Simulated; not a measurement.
{"property": "capture of carriers at a defect's level", "host": "wurtzite GaN", "formula": "GaN", "space_group": "P6_3mc", "defect": "As on a site of N next to Li on a site of Ga", "symbol": "As_N–Li_Ga", "level": "(0/-1)", "series": ["Capture at the levels of As_N–Li_Ga in wurtzite GaN", "Capture at the (0/-1) level of As_N in wurtzite GaN, alone and with a neighbouring defect", "Capture at the (0/-1) level of Li_Ga in wurtzite GaN, alone and with a neighbouring defect"], "method": "Every value is calculated by DFT, and not measured, in our plane-wave PAW DFT code. Each is under its method's name: the screened hybrid HSE06; DD-r²SCAN, which is r²SCAN with a share of 1/ε∞ = 0.184 of unscreened exact exchange; the middle-range hybrid HISS; or plain r²SCAN, whose gap is too narrow. The cell has 156 sites, on r²SCAN's lattice, with one mean-value k-point and smooth cutoffs centred on 480 eV (HSE06 and HISS) and 510 eV (DD-r²SCAN and r²SCAN). Each charge's start came from a search of many sites, shapes and spins in r²SCAN and HSE06, on an earlier build. HSE06 relaxed those starts. To find two states that a downhill path joins, one charge's structure is then given the other charge and relaxed. Each method relaxed both states at those spins, and followed each along the line through the minima, with closed shells kept unpolarised. Lower electronic states were searched for at both minima's structures, and not at the other points. The points take a looser SCF tolerance than the default, which moved a test's energy by under 0.2 meV. Where the carrier leaves its orbital on the defect, the difference of the two curves is extended as a straight line. Levels have Kumagai and Oba's correction (Phys. Rev. B 89, 195205), and count from that method's own band edges. The ions beyond the cell are added, as a second vibration that a point charge displaces, to the relaxation energies, Huang–Rhys factors, light, barriers and cross-sections. Cross-sections follow Alkauskas, Yan and Van de Walle (Phys. Rev. B 90, 075202), on each method's anharmonic curves. All take HSE06's electron–phonon coupling with the bands within 26 meV of the edge, uncorrected for the cell's charge, and a point charge's Sommerfeld factor at HSE06's harmonic mean mass. That analysis is by our own code. There is no spin–orbit coupling, dispersion term, vibrational entropy or narrowing of the gap by vibrations.", "lab_check": {"result": "This kind missed most of the marks that were set before it was compared with measurements. Only its levels passed. The figures are HSE06's, mostly for Si, Ge and GaN, and no gate oxide or silicon nitride was checked.", "levels": "Passed in HSE06 and DD-r²SCAN, and missed in the other two. 55 of 57 were found, and missed by 0.13 eV on average (10% of the gap), and by up to 0.67. DD-r²SCAN's missed by 0.13, HISS's by 0.18 and r²SCAN's by 0.28. Differences within a host missed by 0.14 eV, which is 90% of their mean size, though those over 0.2 eV had the right sign in 93% of pairs. The only three in oxides (Ga₂O₃ and ZnO) were all about 0.4 eV too shallow (34 to 71% of their depth). HSE06's gaps of GaN and AlN are 8% too narrow, and the other hybrids' 5 to 16% too wide. Oxides' gaps may be further off.", "relaxation_energies": "Missed. 20 were too large by 0.17 eV on average (53% of the measured mean), as an offset and not a factor, and the other hybrids' were larger still. In GaN about 0.07 eV of that comes from how the measured ones are defined. Changes within a host were good to 28%, and those over 0.1 eV had the right sign in 96% of pairs. Ten phonon energies were 37% too low, largely as they leave out the ions beyond the cell.", "light": "Missed. All 16 energies were too low, by 0.45 eV on average (17%; DD-r²SCAN's missed by 12% and HISS's by 11%) and by up to 1.3 in ZnO, though changes over 0.2 eV within a host all had the right sign. Ten widths in GaN were within 11% on average, but their order was unreliable.", "cross_sections": "Missed badly. 30 of 44 got a value. The 16 that release under three times their relaxation energy were off by a median factor of 10, and by up to 10⁵. The other 14 were off by a median factor of about 6,000, and by up to 10¹⁰ or more, nearly all too low, as were all 7 at attractive centres.", "barriers": "Missed. The cross-sections' own had a value for only 11, which missed by 0.02 eV on average, or as much as their size. Of the 16 classical barriers on the curves, 8 were under 0.1 eV, and the rest were 0.12 to 2.3 eV. So a high barrier or a small cross-section here doesn't show that the real capture is slow."}, "known_error": "A random sample, of 69 levels of 25 defects, was repeated in HSE06 in a cell about twice as large, at one k-point. In gaps over 2 eV the levels moved by 0.3% of the gap on average, the relaxation energies by 1.5% of their mean and the barriers by 5% of theirs. In narrower gaps those were 1.3%, 7% and 27%, the last mostly in a few cases. Cross-sections typically moved under twofold, but at worst by over 10⁵ (in Ge). By the later, fuller set of those repeats, about one in nine distances between the minima, and one in seven Huang–Rhys factors, moved by 10% or more. Searching 26 crossings in all coordinates changed their barriers by about 20% of their mean, and lowered 5 by over 0.1 eV. In a small cell, VASP's HSE06 repeated 172 sums of the two relaxation energies to 0.3% of their mean in the wider gaps, and to 0.5% in the narrower. In one more it ended in another electronic state, and was 55% higher. A barrier that rests on an extended curve is rough. Searching 61 defects again, with three times the random moves, found a lower state at 7 of their 183 stable charges (4%).", "definitions": "Q is the mass-weighted distance along the straight line from the higher charge's minimum (x = 0) to the lower's (x = 1). A charge's relaxation energy is its energy at the other's structure above its own minimum. Its phonon energy is from the cell's curvature along Q about that minimum, and its Huang–Rhys factor counts the phonons in its relaxation. A barrier on the curves is the least classical energy at which the two states meet, with the carrier at its band's edge. Tunnelling or a crossing off the line can make a real activation energy far lower, and a repulsive centre's field adds to it. Marcus's is (released − λ)²/4λ, for the mean relaxation energy λ, where the two are within twofold. A capture is inverted if it releases more than the final charge's relaxation energy. Light's energies are vertical ones, between the level and that band's edge. They're given where they lie in the gap and both charges keep the carrier on the defect, and don't show that it glows. A width is at half height, for a Gaussian. It takes one vibration along the line for all those in the cell, and so is narrower than they would give wherever soft and stiff ones both take part. A cross-section is for direct capture by many phonons alone, into one final structure, and is the coefficient over √(3kT/m), with the density-of-states mass. It leaves out capture through excited or hydrogen-like states, other vibrations, Auger capture and light, so a real one can be far larger. The carrier is taken to be in its band, though many oxides trap holes by themselves. A host's atom between the sites, with an empty site beside it, has sometimes just swung aside by about 1 Å, with its bonds whole. A small v is a vacancy.", "notes_with_values_in_HSE06_unless_they_name_another_method": ["Some of these results are doubtful; see the notes after them."], "band_gap_eV": {"HSE06": 3.21, "DD-r²SCAN": 3.69, "HISS": 4.06, "r²SCAN": 2.36}, "level_above_valence_band_eV": {"HSE06": 1.34, "DD-r²SCAN": 1.37, "HISS": 1.52, "r²SCAN": 0.88}, "distance_between_the_minima_u½Å": {"HSE06": 4.93, "DD-r²SCAN": 5.04, "HISS": 5.56, "r²SCAN": 1.78}, "longest_move_of_an_atom_Å": {"HSE06": 0.47, "DD-r²SCAN": 0.47, "HISS": 0.53, "r²SCAN": 0.21}, "part_of_each_relaxation_energy_from_ions_beyond_the_cell_eV": 0.14, "states": [{"charge": 0, "net_spin_μB": 0, "structure_in_HSE06": "One As lies 0.67 Å from a 4-fold site of N, with 1 N at 2.17 Å, 1 Li at 2.31 Å and 3 Ga at 2.34 to 2.56 Å. One Li lies 0.94 Å from a 4-fold site of Ga, with 3 N at 1.88 to 1.98 Å, 1 As at 2.31 Å and 3 Ga at 2.53 to 2.63 Å. Those two atoms are 2.31 Å apart.", "relaxation_energy_eV": {"HSE06": 0.52, "DD-r²SCAN": 0.47, "HISS": 0.68, "r²SCAN": 0.37}, "phonon_energy_meV": {"HSE06": 23, "DD-r²SCAN": 20, "HISS": 29, "r²SCAN": 25}, "Huang_Rhys_factor": {"HSE06": 18.0, "DD-r²SCAN": 18.0, "HISS": 20.0, "r²SCAN": 11.0}}, {"charge": -1, "net_spin_μB": 1, "structure_in_HSE06": "One As lies on a 4-fold site of N, with 3 Ga at 2.30 to 2.31 Å and 1 Li at 2.34 Å. One Li lies 0.69 Å from a 4-fold site of Ga, with 3 N at 1.94 to 1.95 Å, 1 As at 2.34 Å and 2 Ga at 2.69 Å. Those two atoms are 2.34 Å apart.", "relaxation_energy_eV": {"HSE06": 1.47, "DD-r²SCAN": 1.56, "HISS": 1.94, "r²SCAN": 0.43}, "phonon_energy_meV": {"HSE06": 25, "DD-r²SCAN": 25, "HISS": 28, "r²SCAN": 28}, "Huang_Rhys_factor": {"HSE06": 55.0, "DD-r²SCAN": 58.0, "HISS": 66.0, "r²SCAN": 12.0}}], "electron_capture": {"reaction": "As_N–Li_Ga(0) + e⁻ → As_N–Li_Ga(-1)", "centre": "neutral", "energy_released_eV": {"HSE06": 1.87, "DD-r²SCAN": 2.32, "HISS": 2.54, "r²SCAN": 1.48}, "barrier_rests_on_an_extended_curve_in": "HSE06 and DD-r²SCAN", "barrier_on_the_curves_eV": {"HSE06": 0.03, "HISS": 0.09}, "Marcus's_barrier_eV": {"r²SCAN": 0.73}, "emitted_light_eV": {"HSE06": 0.4, "DD-r²SCAN": 0.76, "HISS": 0.6, "r²SCAN": 1.05}, "its_width_at_0_K_eV": {"DD-r²SCAN": 0.5, "r²SCAN": 0.35}, "absorbed_light_that_frees_the_carrier_eV": {"HSE06": 2.39, "DD-r²SCAN": 2.79, "HISS": 3.22, "r²SCAN": 1.85}, "direct_multiphonon_cross_section_at_300_K_cm²": {"HSE06": 1.6e-16, "DD-r²SCAN": 1.7e-17, "HISS": 3.9e-17}, "its_range_among_the_hybrids_in_decades": 1.0, "in_HSE06": {"coupling_eV_per_u½Å": 0.0042, "coupling_taken_at": "As_N–Li_Ga(-1)", "Sommerfeld_factor_at_300_K": 1.0, "coefficient_at_300_K_cm³_per_s": 4.1e-09, "cross_section_cm²": {"150 K": 1.7e-16, "450 K": 1.4e-16}, "its_activation_energy_near_300_K_eV": 0.0}}, "hole_capture": {"reaction": "As_N–Li_Ga(-1) + h⁺ → As_N–Li_Ga(0)", "centre": "attractive", "energy_released_eV": {"HSE06": 1.34, "DD-r²SCAN": 1.37, "HISS": 1.52, "r²SCAN": 0.88}, "barrier_on_the_curves_eV": {"HSE06": "not found, as the level stops moving", "DD-r²SCAN": "not found, as the level stops moving", "HISS": "not found, as the level stops moving"}, "Marcus's_barrier_eV": {"r²SCAN": 0.14}, "emitted_light_eV": {"HSE06": 0.82, "DD-r²SCAN": 0.9, "HISS": 0.84, "r²SCAN": 0.51}, "its_width_at_0_K_eV": {"HSE06": 0.29, "DD-r²SCAN": 0.29, "HISS": 0.29, "r²SCAN": 0.31}, "absorbed_light_that_frees_the_carrier_eV": {"HSE06": 2.81, "DD-r²SCAN": 2.93, "HISS": 3.46, "r²SCAN": 1.31}, "no_cross_section": "The curves give none."}, "agreement_between_methods": {"the_level_lies": {"in the gap's lower half": "HSE06, DD-r²SCAN, HISS and r²SCAN"}, "the_electron's_capture_is": {"inverted": "HSE06, DD-r²SCAN, HISS and r²SCAN"}, "the_hole's_capture_is": {"inverted": "HSE06, DD-r²SCAN, HISS and r²SCAN"}, "range_of_λ_among_the_hybrids_as_percent_of_its_mean": 29}, "atoms_in_HSE06": {"orbital_that_takes_the_carrier": "By Löwdin's projections at x = 0.5 and one k-point, which can make like atoms differ, it has 42% on As1 (mostly p), 17% on N3 (mostly p), 5% on N2 (mostly p) and 5% on N1 (mostly p), and 4% on the half of the atoms that is furthest from the defect.", "bonds_and_near_distances_that_change_most_Å_from_0_to_-1": ["N3–As1 2.172 → 3.054", "Ga6–N3 2.239 → 1.899", "Ga4–As1 2.559 → 2.301", "Ga5–Li1 2.619 → 2.849", "Ga3–Li1 2.532 → 2.688", "N3–Ga7 1.983 → 1.894"], "columns": "atom | place at x = 0, in Å from the defect's middle | move to x = 1, in Å | moments at x = 0 and 1, in μB | Bader charges likewise", "nearest_atoms": ["As1 | -0.76 -0.70 -0.52 | -0.41 0.05 0.02 | 0.00 0.46 | -0.39 -0.74", "Li1 | 0.76 0.70 0.52 | -0.04 -0.26 -0.20 | 0.00 0.02 | 0.85 0.85", "N1 | 0.17 0.14 2.21 | -0.01 -0.02 -0.07 | 0.00 0.07 | -1.74 -1.71", "N2 | 0.20 2.12 -0.61 | -0.02 -0.05 0.02 | 0.00 0.07 | -1.72 -1.71", "N3 | 1.40 -0.82 -0.59 | 0.47 -0.02 -0.01 | 0.00 0.07 | -1.53 -1.71", "Ga1 | -1.36 -2.85 0.17 | -0.02 0.01 0.01 | 0.00 0.03 | 1.47 1.47", "Ga2 | -1.36 -0.78 -2.78 | -0.02 0.02 -0.01 | 0.00 0.03 | 1.49 1.49", "Ga3 | 1.75 2.98 0.04 | 0.01 -0.07 0.01 | 0.00 0.01 | 1.66 1.67", "Ga4 | -3.03 0.27 0.17 | -0.14 0.00 0.01 | 0.00 0.03 | 1.52 1.47", "Ga5 | 0.14 1.97 2.72 | 0.01 -0.02 -0.05 | 0.00 0.01 | 1.67 1.68", "Ga6 | 3.30 0.15 0.08 | 0.08 -0.05 -0.03 | 0.00 0.01 | 1.63 1.67", "Ga7 | 1.69 -2.66 0.08 | 0.07 0.05 -0.02 | 0.00 0.00 | 1.68 1.69"]}, "curves_in_HSE06": {"columns": "x | Q in u½Å | the cell's energy in eV above its own minimum, of As_N–Li_Ga(0) | of As_N–Li_Ga(-1). Brackets mark a point that the curve leaves out, as one charge's electrons are changing their state there or before it, and a dash one that wasn't obtained.", "points": ["-0.69 | -3.41 | 2.680 | –", "-0.59 | -2.91 | 1.578 | (4.100)", "-0.45 | -2.20 | 0.669 | (3.021)", "0.00 | 0.00 | 0.000 | 1.328", "0.25 | 1.23 | 0.058 | 0.760", "0.50 | 2.47 | 0.148 | 0.356", "0.75 | 3.70 | 0.238 | 0.098", "1.00 | 4.93 | 0.379 | 0.000", "1.31 | 6.45 | 0.759 | 0.194", "1.53 | 7.54 | 1.275 | 0.632", "1.76 | 8.67 | 2.120 | 1.431", "1.98 | 9.79 | 3.348 | 2.633"]}, "host_crystal": {"primitive_cell_Å": ["3.1839 0.0000 0.0000", "-1.5920 2.7574 0.0000", "0.0000 0.0000 5.1846"], "supercell_matrix": [[3, -1, 1], [-2, -3, 2], [1, -2, -2]], "nearest_image_Å": 12.6, "means_over_directions_in_r²SCAN": {"optical_permittivity": 5.43, "static_permittivity": 9.95, "mean_longitudinal_optical_phonon_meV": 91}, "masses_of_one_band_and_valley_in_HSE06": {"electron": {"density_of_states": 0.2, "harmonic_mean": 0.2}, "hole": {"density_of_states": 1.4, "harmonic_mean": 0.51}}}, "notes_on_the_results": {"notes_with_values_in_HSE06_unless_they_name_another_method": ["In HSE06, DD-r²SCAN and HISS the level stops moving along the line before it reaches the valence band. An excited state, which an extended curve may follow, or other motions could still take it there, so this doesn't show that holes are captured slowly.", "In r²SCAN an atom ended over 0.25 Å from its start, so the values are for another structure than HSE06's."]}, "run_times": ["HSE06 relaxation and search for lower electronic states in our DFT code, 3 runs (156 atoms): 24 to 32 s each on one H100.", "HSE06 in our DFT code: both charges' relaxations, the points of both curves, and the searches for lower electronic states (156 atoms): 208 s on one H100.", "HSE06 relaxation of the perfect supercell, and band edges in the primitive cell, in our DFT code (156 atoms): 19 s on one H200.", "HSE06 electron–phonon couplings with the band edges in our DFT code (156 atoms): 126 s on one H100.", "DD-r²SCAN in our DFT code: both charges' relaxations, the points of both curves, and the searches for lower electronic states (156 atoms): 246 s on one H100.", "DD-r²SCAN relaxation of the perfect supercell, and band edges in the primitive cell, in our DFT code (156 atoms): 17 s on one H200.", "HISS in our DFT code: both charges' relaxations, the points of both curves, and the searches for lower electronic states (156 atoms): 361 s on one H100.", "HISS relaxation of the perfect supercell, and band edges in the primitive cell, in our DFT code (156 atoms): 28 s on one H200.", "r²SCAN in our DFT code: both charges' relaxations, the points of both curves, and the searches for lower electronic states (156 atoms): 1,004 s on 32 vCPUs (Intel Xeon 6975P-C).", "r²SCAN relaxation of the perfect supercell, and band edges in the primitive cell, in our DFT code (156 atoms): 12 s on one H200."]}